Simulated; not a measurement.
{"formula": "SnO", "space_group": "Pmn2_1", "property": "electronic permittivity and Born charges", "method": {"name": "HSE06 perturbation theory, with the ions held, on the structure from r²SCAN+rVV10", "program": "dft", "known_error": "In our tests of HSE06 on 19 crystals without moments, the electronic permittivity was typically 2% from the measured one, and at worst 35% too low."}, "notes": ["The indices and the reflectance, at normal incidence, hold well below the gap and above the vibrations, and the polarisability is by Clausius and Mossotti's relation. A single permittivity is a mean over directions, and the single index and the reflectance follow from the mean electronic permittivity. The principal indices are listed lowest first, and the birefringence is their spread.", "Tensors have x along a and y in the plane of a and b, and a Born tensor is that of the atom at its site's listed position, with a row for each direction of the field.", "The structure's stability wasn't tested in HSE06.", "The values leave out spin–orbit coupling.", "The remaining notes are on the crystal's structure and ground state.", "A real form can lie above another if it is made at high pressure or temperature. DFT can also misrank two forms, as r²SCAN puts rutile above anatase, and hcp Co above bcc.", "The gap in r²SCAN+rVV10 is typically 20 to 30% too narrow, by our tests."], "caution": "The crystal's structure or ground state is in some doubt; see the notes after the results.", "values": {"electronic_permittivity": 6.12, "refractive_index": 2.47, "principal_refractive_indices": [2.331, 2.393, 2.686], "birefringence": 0.355, "reflectance_below_the_gap": 0.18, "electronic_polarisability_Å3_per_formula_unit": 5.73, "electronic_permittivity_tensor": [[7.21, 0, 0], [0, 5.73, 0], [0, 0, 5.43]], "born_charges_e": [{"site": "Sn", "mean": 2.74, "tensor": [[2.99, 0, 0], [0, 2.88, 0.07], [0, -0.48, 2.35]]}, {"site": "O", "mean": -2.74, "tensor": [[-2.99, 0, 0], [0, -2.88, 0.93], [0, 1.49, -2.35]]}]}, "measured": ["Measured on SnO (P4/nmm): refractive index 2.78 (at 589 nm)."], "structure": {"cell": {"a": 3.303, "b": 5.757, "c": 4}, "sites": [["Sn", "2a", 0, 0.2295, 0], ["O", "2a", 0, 0.8935, 0.2154]], "relaxed_in": "r²SCAN+rVV10", "starting_structure": "a calculated one from the Materials Project"}, "ground_state": {"method": "r²SCAN+rVV10", "program": "dft", "energy_above_hull_meV_per_atom": 130, "magnetic_order": "none"}, "notes_on_the_results": {"notes": ["Light that passes straight through the layers has indices of 2.331 and 2.686, which differ by 0.355.", "The remaining notes are on the crystal's structure and ground state.", "Another structure of this formula, a measured one (COD 1100021) in space group P4/nmm, lies 91 meV per atom below the crystal."]}, "run_times": {"this_property": ["HSE06 single point (4 atoms, 72 k-points): 11 s on 16 vCPUs (AMD EPYC).", "HSE06 DFPT permittivity and Born charges with their ground state (4 atoms, 72 k-points, 192-point k-mesh for the field's response in a reduced basis, 24-point k-mesh for the exact exchange in that response): 7.9 min on 16 vCPUs (Intel Xeon).", "Together these used 2.2 vCPU-hours."]}}